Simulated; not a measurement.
{"formula": "Na3Ce2ZrSe6", "space_group": "C2/m", "property": "orbital make-up of the electronic states", "method": {"name": "r²SCAN+rVV10, with Löwdin's projections of the states", "program": "our DFT code", "known_error": "In our tests on 61 crystals, our DFT code and VASP agreed within 0.05 eV on a centre and 1 point on a share nine times in ten, but another choice of orbitals often changes a share by 10 to 60% of itself, and typically moves a centre by 0.1 eV, or by 0.3 for an early metal's d and 0.7 for a metal's p."}, "notes": ["Our DFT code projects the states on free atoms' orbitals, made orthogonal by Löwdin's method, and our own script averages over energy, so counts and shares are approximate.", "A shell's centre is the mean energy of the middle 80% of its filled states, over all its element's atoms, and its marks are the means around their 10% and 90% points. Its count includes its share of the bonds, so a formally empty shell has one too.", "The shares of the highest filled and the lowest empty state are means over any states that are degenerate with them. Those within 0.3 eV can differ, since a flatter band nearby can outweigh that state.", "The rest of the states lies in shells that aren't named, such as most elements' outer s, or in no orbital, as between the atoms. Most metals' empty p shells aren't projected on, so their neighbours' counts and shares take in part of that weight.", "The d shell of Ce is wide enough to take in part of the neighbours' states, so its weight in the filled states can be too high.", "These states are calculated without spin–orbit coupling, which would split Ce 4f and Se 4p.", "The remaining notes are on the crystal's structure and ground state.", "r²SCAN leaves the 4f electron of trivalent Ce at the Fermi level, which can make an insulator a metal. A partly filled 4f shell has several states in r²SCAN, and a calculation can end in one that is up to 0.1 eV per atom above the lowest.", "Beside the open 4f shell of trivalent Ce, Eu or Yb, the gap in r²SCAN+rVV10 usually opens at the 4f levels, and was 4 to 8 times too narrow in our tests on five oxides.", "r²SCAN+rVV10 can choose the wrong magnetic order, or give one to a crystal that really has none."], "structure": {"cell": {"a": 7.276, "b": 12.353, "c": 7.284, "beta": 108.74}, "sites": [["Na", "2a", 0, 0, 0], ["Na", "4g", 0, 0.3318, 0], ["Ce", "4h", 0, 0.1713, 0.5], ["Zr", "2d", 0, 0.5, 0.5], ["Se", "4i", 0.266, 0, 0.7293], ["Se", "8j", 0.24, 0.3435, 0.7397]], "relaxed_in": "r²SCAN+rVV10", "starting_structure": "a calculated one from the Alexandria database"}, "values": {"filled_shells": {"Ce 5d": {"electrons_per_atom": 1.8, "centre_eV": null, "lower_mark_eV": null, "upper_mark_eV": -2.5}, "Ce 4f": {"electrons_per_atom": 1.3, "centre_eV": -0.53, "lower_mark_eV": -2.6, "upper_mark_eV": -0.3}, "Zr 4d": {"electrons_per_atom": 2.7, "centre_eV": null, "lower_mark_eV": null, "upper_mark_eV": -0.1}, "Se 4p": {"electrons_per_atom": 4.8, "centre_eV": -3.45, "lower_mark_eV": -4.6, "upper_mark_eV": -2.4}}, "shares_within_0.3_eV_of_the_valence_band_top_percent": {"Zr 4d": 52, "Ce 4f": 22, "Ce 5d": 12, "Se 4p": 10, "the rest": 4}, "shares_within_0.3_eV_of_the_conduction_band_bottom_percent": {"Zr 4d": 42, "Ce 5d": 30, "Ce 4f": 11, "Se 4p": 9, "the rest": 8}, "shares_of_the_highest_filled_state_percent": {"Zr 4d": 60, "Ce 4f": 16, "Se 4p": 12, "Ce 5d": 9, "the rest": 4}, "shares_of_the_lowest_empty_state_percent": {"Zr 4d": 42, "Ce 5d": 38, "Se 4p": 9, "Ce 4f": 1, "the rest": 10}}, "ground_state": {"method": "r²SCAN+rVV10", "program": "our DFT code", "energy_above_hull_meV_per_atom": 38, "magnetic_order": "antiferromagnetic"}, "notes_on_the_results": {"notes": ["Part of Ce 5d lies far down, among the s bands, which pull its lower mark down to −12.2 eV, and can pull its centre too, which comes out at −4.45 eV, so neither is given as a value.", "Part of Zr 4d lies far down, among the s bands, which pull its lower mark down to −8.0 eV, and can pull its centre too, which comes out at −3.24 eV, so neither is given as a value.", "Energies are from the valence-band top, and states are counted down to −12 eV, or −17 for Ce 5d, Zr 4d and Se 4p. A shell may have gaps between its marks, so its centre is a mean and needn't be a level. Weight in a distant band can pull a mark far out, and the centre too."]}, "run_times": {"this_property": ["Our DFT code, r²SCAN+rVV10 single point with density of states (24 atoms, 4×4×4 k-mesh, 288-point k-mesh for the density of states, spin-polarised): 3.4 min on 16 vCPUs (Intel Xeon)."]}}